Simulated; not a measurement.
{"formula": "Cs2RbTiBr6", "space_group": "Pmmn", "property": "effective masses", "method": {"name": "r²SCAN+U+rVV10 without spin–orbit coupling or phonons, as the bare bands' conductivity masses, averaged over each edge's carriers at 300 K", "program": "The DFT code and BoltzTraP2 26.3.1"}, "notes": ["A carrier's mass is the harmonic mean over directions.", "The distance to the next band is the least at one k-point, among the states within 0.1 eV of the edge.", "A density-of-states mass is that of one band with both spins which would hold as many carriers.", "The moments are held in their order, which a real crystal may have lost at 300 K. Another order, even of nearly the same energy, can halve or double a heavy mass.", "These masses can depend strongly on the U, and with the same U two codes differed by a quarter in one of our tests. Real carriers in such a crystal may hop as small polarons, which are left out.", "The remaining notes are on the crystal's structure and ground state.", "In our tests on five chlorides and bromides, the gap in r²SCAN with a U was up to 1.5 eV too narrow.", "r²SCAN+U+rVV10 can choose the wrong magnetic order, or give one to a crystal that really has none.", "A U can give moments to a compound with one d electron that really has none, as it does the metal SrVO₃, and VO₂, whose ions really pair."], "caution": "Some of these results are doubtful; see the notes after them.", "structure": {"origin_choice": 2, "cell": {"a": 7.764, "b": 11.507, "c": 8.637}, "sites": [["Cs", "4e", 0.25, 0.0175, 0.2113], ["Rb", "2a", 0.25, 0.25, 0.7109], ["Ti", "2b", 0.25, 0.75, 0.7841], ["Br", "4e", 0.25, 0.5236, 0.7859], ["Br", "4f", 0.5148, 0.25, 0.4259], ["Br", "4f", 0.5181, 0.25, 0.9996]], "relaxed_in": "r²SCAN+U+rVV10 (U = 1.4 eV on Ti)", "starting_structure": "a calculated one from the Alexandria database"}, "values": {"electron_mass_mₑ": 4.1, "electron_masses_by_direction_mₑ": {"along a": 1.9, "along c": 6.2, "along b": 18}, "electron_density_of_states_mass_mₑ": 2.6, "effective_density_of_conduction_states_at_300_K_per_cm3": 1e+20, "conduction_bottom_at": "Γ", "distance_to_the_next_conduction_band_of_its_spin_eV": 0.0, "distance_to_the_conduction_bottom_of_the_other_spin_eV": 0.66, "hole_mass_mₑ": 6.2, "hole_masses_by_direction_mₑ": {"along a": 4.3, "along b": 5.2, "along c": 17}, "hole_density_of_states_mass_mₑ": 3.0, "effective_density_of_valence_states_at_300_K_per_cm3": 1.3e+20, "valence_top_at": "Γ", "distance_to_the_next_valence_band_of_its_spin_eV": 0.0, "distance_to_the_valence_top_of_the_other_spin_eV": 1.1}, "ground_state": {"method": "r²SCAN+U+rVV10", "program": "dft", "energy_above_hull_meV_per_atom": 37, "magnetic_order": "ferromagnetic", "kind_of_order_is_decided_in_this_method": false}, "notes_on_the_results": {"notes": ["The remaining notes are on the crystal's structure and ground state.", "The magnetic order is undecided, since the lowest states are too close to rank with confidence. The spins lie 7.8 Å or more apart and hardly couple, so they would be paramagnetic at all but the lowest temperatures.", "The gap depends on the order: in r²SCAN+U+rVV10 and on the same k-points, another state, with opposed spins and no net moment, has a gap that is 0.11 eV wider."], "on_the_method": {"known_error": "We have no test on magnets or on bands as narrow as its electrons' and holes', whose masses depend strongly on the functional and the U, and whose real carriers often hop as small polarons."}}, "run_times": {"this_property": ["r²SCAN+U+rVV10 single point with band energies, 5 runs (20 atoms, 72 k-points, spin-polarised): from 18 s (bands at 20 k-points) to 74 s (bands at 320 k-points) on 16 vCPUs (AMD EPYC), summing to 3.9 min.", "BoltzTraP2, band interpolation and Boltzmann transport (20 atoms, 6 bands, 193 irreducible k-points): 3 s on 4 vCPUs (AMD EPYC).", "Together these used 62 vCPU-minutes."]}}